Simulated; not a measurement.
{"film": "organosilicate glass (SiCOH) with two methyl groups to three Si", "guest": "Os", "charge": "0", "method": "Plane-wave PAW DFT in our DFT code, at Γ, in fixed periodic cells with one added atom of the guest. Many starts were proposed by a learned potential, and r²SCAN found every structure here, with a cutoff of 330 eV, coarse grids and a held total spin. Energies are single points at those structures, with a free spin and the program's search for lower electronic states, in r²SCAN, r²SCAN+rVV10 and PBEsol at 570 eV, and in HSE06 and DD-PBE0 at 510 eV. (The cutoffs are smooth, and the program's warnings quote their upper ends, 10% higher.) Another method may prefer another site, spin or path than r²SCAN's. DD-PBE0 is PBE0 with 1/ε∞ of exact exchange, here 0.48. A full shell with a wide gap was tested for a magnetic state only in r²SCAN. There is no spin–orbit coupling, and no thermal or zero-point term. A cell's highest filled and lowest empty Kohn–Sham levels are given where they lie at the guest, shifted for its images, which can put them outside the gap.", "cells": "The film is modelled by 5 periodic cells, with no surface, which were chosen from 12 for a low energy and a wide gap. Each was built from chosen groups, with no dangling bond, by Wooten, Winer and Weaire's bond switching on our own rough springs, at a chosen 1.45 g/cm³, so its chemistry is assumed, and a deposited film has more defects. The learned potential PET-MAD-S 1.6 then relaxed each, with or without a brief anneal, and kept whichever of 50 or more local disturbances lowered it, and r²SCAN+rVV10 relaxed it to zero stress. This record uses 4 of them.", "check_against_measurements": "This film and charge haven't been checked. In the method's main check, which it missed, singly charged ions' barriers in SiO₂ and As₂Se₃ were about a quarter too low. Six looser comparisons were from 56% too low to 31% too high, and four disputed or doubtful measurements were missed by factors of 2 to 9.", "known_errors": "Cells' barriers scatter by a median 21% of their mean. A missed chain leaves a barrier too high, and a missed site too low. Searched twice as hard from another seed, 11 barriers under 2.8 eV moved by a mean of 7% (37% at worst). Higher ones are usually too high: 11 moved by a mean of 12% (39% at worst), mostly downwards. The RPA, at r²SCAN's structures, differed from 113 full shells' barriers by a mean of 4%, and VASP's r²SCAN from 14 barriers by 1%. In cells four times as large, 9 barriers at charge +1 moved by a mean of 1.4%, and 3 other saddles weren't found again. Real films have rarer and deeper traps, and other defects, than a few small cells do.", "film_alone": {"atoms_in_a_cell": {"Si": 27, "C": 18, "O": 45, "H": 54}, "density_g_per_cm3": 1.6, "r²SCAN_permittivity_at_Γ_as_a_median_of_three_cells": {"static": 3.08, "optical": 2.09}, "gap_at_Γ_eV": {"r²SCAN": 6.3, "r²SCAN+rVV10": 6.16, "PBEsol": 5.66, "HSE06": 7.13, "DD-PBE0": 9.95}}, "definitions": "A cell's barrier is the highest top on the lowest chain of hops found that takes the guest from its lowest site to a site at least 10 Å away, and counts from the lowest site. The search, in r²SCAN, pulled the guest from the low sites in many directions, ran elastic bands between some of them, converged the saddles that mattered, and relaxed to both sides of each. The other methods were run only at the first site and r²SCAN's one or two highest tops, so they can miss their own highest. It's that atom's own barrier, with no field and no other defect. The charge is the whole cell's, and the barrier has no correction for its images. The film's strain energy is that of its atoms as they stand, with the guest taken away, over the untouched film. Its lasting change compares the last site with the first, each emptied and relaxed. Two of the film's atoms count as bonded up to 0.33 Å over their covalent radii's sum, unless both are Si, Ge, B or P and they share two or more N, O or C neighbours. A bond is listed as broken or made only if their distance also changes by over 0.5 Å, and a metal's contacts with metals, Si or Ge aren't listed.", "this_charge's_mean_energy_over_the_stablest_at_mid-gap_eV": {"r²SCAN": 0.0, "HSE06": 0.0}, "mean_barrier_eV": {"r²SCAN+rVV10": 5.67, "PBEsol": 5.54, "HSE06": 5.88, "DD-PBE0": 5.98}, "methods_spread_percent_of_r²SCAN's": 8, "methods_agree_on_the_cells'_order": true, "rates": {"about": "log₁₀ of the rate a second of such a move, from each method's mean barrier, with an assumed prefactor of 10¹³ a second, no field, and the film and the charge unchanged. An error of 0.2 eV is 1.5 powers of ten at 400 °C.", "100 °C": {"r²SCAN": -64.5, "r²SCAN+rVV10": -63.6, "PBEsol": -61.8, "HSE06": -66.4, "DD-PBE0": -67.8, "r²SCAN's_slowest_and_fastest_cells": [-81.7, -47.8]}, "400 °C": {"r²SCAN": -30.0, "r²SCAN+rVV10": -29.5, "PBEsol": -28.5, "HSE06": -31.0, "DD-PBE0": -31.8, "r²SCAN's_slowest_and_fastest_cells": [-39.5, -20.7]}}, "by_cell": {"cell 1": {"search": "129 pulls (39 of them drawing together atoms of the film that had lost a bond) and 3 bands met 154 sites and 5 converged saddles, in 10,679 force calls, of which the last 8,286 gained little or nothing.", "barrier_eV": {"r²SCAN": 4.5, "r²SCAN+rVV10": 4.42, "PBEsol": 4.47, "HSE06": 4.66, "DD-PBE0": 4.55}, "r²SCAN": {"lowest_site": {"film's_bonds_changed": {"broken": {"Si–C": 2}}, "neighbours_Å": "C 1.97, C 1.98, Si 2.29, Si 2.34", "guest's_Bader_charge_e": -0.68, "cell's_moment_μB": 0, "highest_filled_level": {"over_the_film's_valence_edge_eV": 2.19, "share_on_the_guest": 0.7}, "lowest_empty_level": {"over_the_film's_valence_edge_eV": 4.65, "share_on_the_guest": 0.4}, "film's_strain_energy_eV": 8.78, "atoms_within_3.6_Å_of_the_guest_xyz": "C 1.95 0.19 0.19; C -0.62 -1.29 -1.37; Si -0.72 2.11 -0.52; Si -1.04 -0.40 2.06; H 2.11 1.02 0.89; H -1.70 -1.41 -1.21; H -0.13 -2.25 -1.16; H 2.38 0.47 -0.79; H 2.42 -0.71 0.58; H -0.42 -0.96 -2.39; O -0.74 0.91 2.97; O -2.34 2.12 -0.57; O -0.17 2.62 -1.99; O -0.42 -1.72 2.81; O -0.25 3.28 0.53; O -2.65 -0.64 1.97"}, "highest_top": {"distance_from_the_lowest_site_Å": 7.3, "film's_bonds_changed_since_then": {"broken": {"C–H": 5}, "made": {"Si–C": 1, "Si–H": 1, "C–C": 1, "C–H": 1}}, "neighbours_Å": "H 1.58, H 1.58, H 1.59, C 2.00, C 2.06, H 2.29", "guest's_Bader_charge_e": 0.8, "cell's_moment_μB": 0.0, "guest's_Hirshfeld_moment_μB": 0.66, "highest_filled_level": {"over_the_film's_valence_edge_eV": 3.04, "share_on_the_guest": 0.38}, "film's_strain_energy_eV": 13.96, "atoms_within_3.6_Å_of_the_guest_xyz": "H -0.51 0.93 1.17; H -1.11 -1.04 0.43; H 0.33 -1.04 1.15; C -1.42 0.32 -1.37; C 2.02 -0.33 -0.22; H 0.77 -1.36 -1.68; H 2.39 0.70 -0.19; C 1.78 -0.87 -1.62; H -2.41 0.36 -0.92; H -1.51 -0.32 -2.26; H 2.62 -0.92 0.45; Si -0.76 1.99 -1.91; O 0.80 1.69 -2.26; H -1.08 0.39 3.08; O -0.68 3.18 -0.80; Si 1.70 0.48 -2.88; H 2.44 -1.71 -1.86"}, "hops": [{"top_eV": 3.6, "top_is": "the highest point of a pull or a band, as no saddle converged", "neighbours_at_the_top_Å": "C 2.05, C 2.08, Si 2.26, O 2.63", "next_site_eV": 0.92, "neighbours_there_Å": "H 1.57, C 1.99, C 2.00, C 2.04, O 2.68", "guest_moves_Å": 2.4, "film's_largest_move_Å": 3.9, "lesser_sites_passed": 1}, {"top_eV": 3.29, "top_is": "the highest point of a pull or a band, as no saddle converged", "neighbours_at_the_top_Å": "H 1.52, C 2.12, C 2.16, H 2.17, H 2.21", "next_site_eV": 1.2, "neighbours_there_Å": "H 1.57, C 2.00, C 2.02, C 2.03", "guest_moves_Å": 3.0, "film's_largest_move_Å": 4.0}, {"top_eV": 4.44, "top_is": "the highest point of a pull or a band, as no saddle converged", "neighbours_at_the_top_Å": "H 1.58, H 1.71, H 1.97, C 2.04, C 2.05", "next_site_eV": 1.91, "neighbours_there_Å": "H 1.57, C 1.82, H 1.84, C 2.05, H 2.10", "guest_moves_Å": 2.1, "film's_largest_move_Å": 3.4}, {"top_eV": 4.14, "top_is": "the highest point of a pull or a band, as no saddle converged", "neighbours_at_the_top_Å": "H 1.56, H 1.57, H 1.88, C 1.89, C 2.12, C 2.21, H 2.31", "next_site_eV": 1.4, "neighbours_there_Å": "H 1.56, H 1.57, C 1.83, C 2.10, C 2.10", "guest_moves_Å": 0.4, "film's_largest_move_Å": 1.3}, {"top_eV": 4.5, "top_is": "the highest point of a pull or a band, as no saddle converged", "neighbours_at_the_top_Å": "H 1.58, H 1.58, H 1.59, C 2.00, C 2.06, H 2.29", "next_site_eV": 1.45, "neighbours_there_Å": "H 1.57, H 1.60, H 1.63, C 1.83, C 2.09", "guest_moves_Å": 3.6, "film's_largest_move_Å": 5.1, "lesser_sites_passed": 2}, {"top_eV": 3.79, "top_is": "the highest point of a pull or a band, as no saddle converged", "neighbours_at_the_top_Å": "H 1.57, H 1.59, H 1.64, C 1.98, C 2.20", "next_site_eV": 1.0, "neighbours_there_Å": "H 1.57, H 1.57, H 1.58, H 1.63, C 2.20, C 2.27, O 2.46, O 2.60", "guest_moves_Å": 3.0, "film's_largest_move_Å": 5.7, "lesser_sites_passed": 1}], "film's_bonds_changed_at_the_end": {"broken": {"C–H": 7}, "made": {"Si–C": 1, "Si–H": 1, "C–C": 2, "C–H": 2}}, "lasting_change_in_the_film_eV": 3.22}}, "cell 2": {"search": "190 pulls (67 of them drawing together atoms of the film that had lost a bond) and 5 bands met 201 sites and 2 converged saddles, in 14,778 force calls, of which the last 7,892 gained little or nothing.", "barrier_eV": {"r²SCAN+rVV10": 6.85, "PBEsol": 6.32, "HSE06": 7.25, "DD-PBE0": 7.49}, "r²SCAN": {"lowest_site": {"film's_bonds_changed": {"broken": {"Si–C": 1, "C–H": 1}}, "neighbours_Å": "H 1.58, C 1.98, C 2.02, Si 2.33", "guest's_Bader_charge_e": 0.11, "cell's_moment_μB": 0, "highest_filled_level": {"over_the_film's_valence_edge_eV": 2.25, "share_on_the_guest": 0.7}, "lowest_empty_level": {"over_the_film's_valence_edge_eV": 4.56, "share_on_the_guest": 0.4}, "film's_strain_energy_eV": 9.26, "atoms_within_3.6_Å_of_the_guest_xyz": "H -0.33 -1.46 0.51; C -0.85 1.41 1.10; C 1.99 0.29 -0.21; Si -1.24 -0.11 -1.97; H -1.90 1.09 1.16; H 2.35 0.12 0.82; H 2.15 1.34 -0.45; H -0.82 2.38 0.58; H -0.43 1.50 2.10; O -0.29 -0.97 -3.01; Si 2.83 -0.81 -1.46; O -1.49 1.36 -2.69; O 2.24 -2.29 -1.13; O -2.75 -0.79 -1.93"}, "highest_top": {"distance_from_the_lowest_site_Å": 7.5, "film's_bonds_changed_since_then": {"broken": {"Si–C": 1, "C–H": 4}, "made": {"Si–C": 1, "C–H": 4}}, "neighbours_Å": "H 1.56, C 1.81, Si 2.34", "guest's_Bader_charge_e": -0.03, "cell's_moment_μB": 0, "highest_filled_level": {"over_the_film's_valence_edge_eV": 3.12, "share_on_the_guest": 0.65}, "lowest_empty_level": {"over_the_film's_valence_edge_eV": 4.54, "share_on_the_guest": 0.46}, "film's_strain_energy_eV": 12.69, "atoms_within_3.6_Å_of_the_guest_xyz": "H -1.43 -0.61 0.06; C 1.36 -1.11 0.46; Si 0.35 0.18 2.30; H 2.30 -0.61 0.16; H 0.51 2.48 -0.05; H -1.16 2.29 -0.62; O -0.32 -1.30 2.37; H 1.56 -1.98 1.09; C -0.53 2.74 0.14; H -0.82 2.42 1.13; H 2.60 1.21 -0.27; Si -1.45 -2.22 1.67; O 0.71 -2.40 -1.91; O -0.91 -3.11 0.40; O -2.74 -1.31 1.26; O -2.85 1.45 1.13; O -0.53 1.30 3.11; Si 0.16 -3.47 -0.79"}, "hops": [{"top_eV": 4.16, "top_is": "the highest point of a pull or a band, as no saddle converged", "neighbours_at_the_top_Å": "H 1.57, H 1.57, H 1.93, C 2.28, H 2.29, O 2.64", "next_site_eV": 0.28, "neighbours_there_Å": "H 1.58, C 1.82, Si 2.30, O 2.31, O 2.47", "guest_moves_Å": 5.8, "film's_largest_move_Å": 5.0, "lesser_sites_passed": 13}, {"top_is": "the highest point of a pull or a band, as no saddle converged", "neighbours_at_the_top_Å": "H 1.56, C 1.81, Si 2.34", "next_site_eV": 0.72, "neighbours_there_Å": "H 1.57, C 1.82, H 2.27, Si 2.27, O 2.62", "guest_moves_Å": 1.0, "film's_largest_move_Å": 2.0, "lesser_sites_passed": 1}, {"top_eV": 3.98, "top_is": "the highest point of a pull or a band, as no saddle converged", "neighbours_at_the_top_Å": "H 1.57, H 1.59, C 1.99, H 2.01, H 2.06", "next_site_eV": 0.69, "neighbours_there_Å": "H 1.54, H 1.56, C 1.99, C 2.03", "guest_moves_Å": 2.8, "film's_largest_move_Å": 3.3, "lesser_sites_passed": 1}, {"top_eV": 4.24, "top_is": "the highest point of a pull or a band, as no saddle converged", "neighbours_at_the_top_Å": "H 1.58, H 1.58, C 1.99, O 2.53, O 2.65", "next_site_eV": 0.29, "neighbours_there_Å": "H 1.57, H 1.58, C 1.99, C 2.02", "guest_moves_Å": 0.1, "film's_largest_move_Å": 2.3, "lesser_sites_passed": 2}, {"top_eV": 6.65, "top_is": "the highest point of a pull or a band, as no saddle converged", "neighbours_at_the_top_Å": "H 1.57, H 1.58, H 1.87, O 2.06, H 2.08, C 2.14", "next_site_eV": 0.82, "neighbours_there_Å": "H 1.56, H 1.59, C 1.83, O 2.35, O 2.49", "guest_moves_Å": 2.7, "film's_largest_move_Å": 3.8, "lesser_sites_passed": 1}, {"top_eV": 4.38, "top_is": "the highest point of a pull or a band, as no saddle converged", "neighbours_at_the_top_Å": "H 1.57, H 1.60, C 2.07, O 2.10, O 2.30", "next_site_eV": 0.37, "neighbours_there_Å": "H 1.57, C 1.82, Si 2.27, O 2.28, O 2.63", "guest_moves_Å": 3.6, "film's_largest_move_Å": 2.6, "lesser_sites_passed": 2}], "film's_bonds_changed_at_the_end": {"broken": {"Si–C": 1, "C–H": 6}, "made": {"Si–C": 1, "C–H": 6}}, "lasting_change_in_the_film_eV": -0.72}}, "cell 3": {"search": "109 pulls (36 of them drawing together atoms of the film that had lost a bond) and 2 bands met 141 sites and 4 converged saddles, in 10,793 force calls, of which the last 8,312 gained little or nothing.", "barrier_eV": {"r²SCAN+rVV10": 6.44, "PBEsol": 5.95, "HSE06": 6.48, "DD-PBE0": 6.87}, "r²SCAN": {"lowest_site": {"film's_bonds_changed": {"broken": {"Si–C": 1, "C–H": 1}}, "neighbours_Å": "H 1.59, C 1.99, C 2.04, Si 2.25, O 2.38", "guest's_Bader_charge_e": 0.03, "cell's_moment_μB": 0, "highest_filled_level": {"over_the_film's_valence_edge_eV": 2.3, "share_on_the_guest": 0.65}, "lowest_empty_level": {"over_the_film's_valence_edge_eV": 4.88, "share_on_the_guest": 0.44}, "film's_strain_energy_eV": 7.79, "atoms_within_3.6_Å_of_the_guest_xyz": "H -1.44 -0.65 -0.22; C 1.18 -1.01 -1.25; C -0.32 1.95 0.51; H 0.88 -1.92 -0.65; Si -1.02 0.49 -1.94; H -0.79 1.67 1.49; O 2.00 0.88 0.94; H 2.25 -0.83 -1.13; H 0.95 -1.21 -2.30; H -1.01 2.60 -0.03; Si 1.42 2.44 0.73; O 0.09 1.24 -2.89; O -2.29 1.52 -1.82; H -1.55 -2.14 2.12; O -1.56 -0.73 -2.94; Si 3.11 0.05 1.81"}, "highest_top": {"distance_from_the_lowest_site_Å": 6.7, "film's_bonds_changed_since_then": {"broken": {"Si–C": 1, "Si–O": 1, "C–H": 2}, "made": {"Si–Si": 1, "Si–C": 1, "C–H": 1, "C–C": 1}}, "neighbours_Å": "H 1.56, H 1.60, H 2.04, H 2.13, Si 2.28, Si 2.31", "guest's_Bader_charge_e": -0.88, "cell's_moment_μB": 0, "film's_strain_energy_eV": 14.3, "atoms_within_3.6_Å_of_the_guest_xyz": "H -1.35 0.58 0.52; H 0.08 -1.57 0.30; H 0.28 1.73 -1.06; H -0.79 0.35 -1.94; Si -0.80 -0.89 1.94; Si 1.08 0.64 1.94; C -0.60 1.44 -1.74; O -0.07 0.10 3.05; H -0.12 1.82 -2.67; O -2.46 -0.86 1.99; O 1.27 2.23 2.18; O 2.56 -0.04 2.32; O -0.48 -2.41 2.43; H 0.42 -3.31 -1.16; Si -2.16 2.45 -1.44"}, "hops": [{"top_eV": 4.39, "top_is": "the highest point of a pull or a band, as no saddle converged", "neighbours_at_the_top_Å": "H 1.57, C 2.21, H 2.31, C 2.34, Si 2.77", "next_site_eV": 0.7, "neighbours_there_Å": "H 1.54, H 1.57, C 2.03, C 2.04, H 2.19", "guest_moves_Å": 1.9, "film's_largest_move_Å": 4.8}, {"top_eV": 3.54, "top_is": "the highest point of a pull or a band, as no saddle converged", "neighbours_at_the_top_Å": "H 1.56, H 1.57, H 1.64, C 2.09, H 2.18", "next_site_eV": 0.77, "neighbours_there_Å": "H 1.55, H 1.59, C 2.01, C 2.01", "guest_moves_Å": 1.6, "film's_largest_move_Å": 3.0}, {"top_eV": 3.8, "top_is": "the highest point of a pull or a band, as no saddle converged", "neighbours_at_the_top_Å": "H 1.56, H 1.58, C 1.91", "next_site_eV": 0.24, "neighbours_there_Å": "H 1.57, H 1.57, C 2.03, H 2.30, Si 2.31, O 2.35", "guest_moves_Å": 1.7, "film's_largest_move_Å": 2.8}, {"top_is": "the highest point of a pull or a band, as no saddle converged", "neighbours_at_the_top_Å": "H 1.56, H 1.60, H 2.04, H 2.13, Si 2.28, Si 2.31", "next_site_eV": 1.29, "neighbours_there_Å": "H 1.59, H 1.62, O 1.97, C 2.13, Si 2.34, Si 2.46", "guest_moves_Å": 1.0, "film's_largest_move_Å": 2.5, "lesser_sites_passed": 1}, {"top_eV": 5.57, "top_is": "the highest point of a pull or a band, as no saddle converged", "neighbours_at_the_top_Å": "H 1.62, H 1.63, O 2.16, C 2.31, O 2.34", "next_site_eV": 1.85, "neighbours_there_Å": "H 1.59, H 1.62, C 1.85, O 1.95, O 2.37", "guest_moves_Å": 2.2, "film's_largest_move_Å": 3.2, "lesser_sites_passed": 2}, {"top_eV": 5.69, "top_is": "the highest point of a pull or a band, as no saddle converged", "neighbours_at_the_top_Å": "H 1.55, H 1.61, C 1.94, O 2.37, O 2.51, O 2.57", "next_site_eV": 2.06, "neighbours_there_Å": "H 1.58, H 1.59, C 1.84, O 2.51, O 2.54, O 2.57", "guest_moves_Å": 2.7, "film's_largest_move_Å": 4.0, "lesser_sites_passed": 1}], "film's_bonds_changed_at_the_end": {"broken": {"Si–C": 2, "C–H": 4}, "made": {"Si–H": 1, "Si–C": 2, "C–H": 2, "C–C": 1}}, "lasting_change_in_the_film_eV": 0.82}}, "cell 4": {"search": "329 pulls (120 of them drawing together atoms of the film that had lost a bond) and 8 bands met 311 sites and 4 converged saddles, in 23,126 force calls, of which the last 8,082 gained little or nothing.", "barrier_eV": {"PBEsol": 5.41, "HSE06": 5.12, "DD-PBE0": 5.03}, "r²SCAN": {"lowest_site": {"film's_bonds_changed": {"broken": {"Si–C": 1, "C–H": 4}, "made": {"C–C": 1, "C–H": 1}}, "neighbours_Å": "H 1.58, H 1.61, H 1.61, C 2.16, C 2.24, Si 2.31, O 2.43", "guest's_Bader_charge_e": -0.03, "cell's_moment_μB": 0, "highest_filled_level": {"over_the_film's_valence_edge_eV": 2.04, "share_on_the_guest": 0.63}, "lowest_empty_level": {"over_the_film's_valence_edge_eV": 4.96, "share_on_the_guest": 0.31}, "film's_strain_energy_eV": 9.47, "atoms_within_3.6_Å_of_the_guest_xyz": "H 0.21 -0.99 -1.21; H -1.11 -0.82 0.83; H 0.10 -1.49 0.59; C 1.04 1.85 -0.38; C 0.56 1.43 -1.63; Si -2.09 0.00 -0.98; O -0.03 1.42 1.97; H 2.08 1.59 -0.14; H -0.32 1.89 -2.07; H 1.24 0.98 -2.34; Si 0.13 2.72 0.95; H 2.98 -1.12 0.10; O -2.68 1.54 -0.98; O -3.26 -0.86 -0.21; O -2.19 -0.42 -2.56; H -0.63 -2.96 -1.82; H 2.50 -2.21 -1.18; O -1.29 3.29 0.44"}, "highest_top": {"distance_from_the_lowest_site_Å": 0.9, "film's_bonds_changed_since_then": {"broken": {"C–C": 1, "C–H": 1}, "made": {"Si–C": 1, "C–H": 2}}, "neighbours_Å": "H 1.56, H 1.58, H 1.76, C 2.03, H 2.13", "guest's_Bader_charge_e": 0.64, "cell's_moment_μB": 0.0, "guest's_Hirshfeld_moment_μB": 0.76, "highest_filled_level": {"over_the_film's_valence_edge_eV": 3.37, "share_on_the_guest": 0.49}, "film's_strain_energy_eV": 10.86, "atoms_within_3.6_Å_of_the_guest_xyz": "H 0.72 -1.27 -0.55; H 0.10 -0.30 1.55; H -1.71 -0.29 -0.31; C 1.09 1.71 -0.11; H -0.65 0.07 -2.02; C -1.49 -0.46 -1.50; H 1.99 1.44 0.51; H 1.44 1.91 -1.13; H -1.46 -1.50 -1.79; Si 0.05 3.02 0.72; O -0.24 2.37 2.17; H 2.22 -1.58 -1.90; H 3.26 -0.62 -0.83; O -1.32 3.27 -0.15"}, "hops": [{"top_eV": 3.91, "top_is": "the highest point of a pull or a band, as no saddle converged", "neighbours_at_the_top_Å": "H 1.56, H 1.58, H 1.61, C 1.88, C 2.35", "next_site_eV": 1.38, "neighbours_there_Å": "H 1.57, H 1.58, H 1.62, C 1.82, C 2.07", "guest_moves_Å": 1.0, "film's_largest_move_Å": 3.7, "lesser_sites_passed": 1}, {"top_is": "the highest point of a pull or a band, as no saddle converged", "neighbours_at_the_top_Å": "H 1.56, H 1.58, H 1.76, C 2.03, H 2.13", "next_site_eV": 0.46, "neighbours_there_Å": "H 1.58, H 1.58, C 2.00, C 2.02", "guest_moves_Å": 3.3, "film's_largest_move_Å": 5.4, "lesser_sites_passed": 3}, {"top_eV": 4.77, "top_is": "the highest point of a pull or a band, as no saddle converged", "neighbours_at_the_top_Å": "H 1.55, H 1.56, C 2.12, O 2.32, C 2.79", "next_site_eV": 1.14, "neighbours_there_Å": "H 1.57, C 1.81, O 2.30, Si 2.31", "guest_moves_Å": 3.6, "film's_largest_move_Å": 5.6, "lesser_sites_passed": 4}, {"top_eV": 3.37, "top_is": "the highest point of a pull or a band, as no saddle converged", "neighbours_at_the_top_Å": "H 1.56, O 2.26, C 2.31, O 2.53", "next_site_eV": 1.83, "neighbours_there_Å": "H 1.58, O 1.89, C 1.97, H 2.00, Si 2.27", "guest_moves_Å": 1.7, "film's_largest_move_Å": 5.3, "lesser_sites_passed": 3}, {"top_eV": 4.31, "top_is": "the highest point of a pull or a band, as no saddle converged", "neighbours_at_the_top_Å": "H 1.64, O 1.88, H 2.00, Si 2.33", "next_site_eV": 2.1, "neighbours_there_Å": "H 1.57, O 1.94, H 2.00, C 2.00, Si 2.26, O 2.52", "guest_moves_Å": 0.6, "film's_largest_move_Å": 2.7}, {"top_eV": 3.82, "top_is": "the highest point of a pull or a band, as no saddle converged", "neighbours_at_the_top_Å": "H 1.54, C 2.16, O 2.56", "next_site_eV": 1.87, "neighbours_there_Å": "H 1.55, O 1.90, C 2.13, Si 2.33, O 2.43", "guest_moves_Å": 2.8, "film's_largest_move_Å": 3.1, "lesser_sites_passed": 3}], "film's_bonds_changed_at_the_end": {"broken": {"Si–O": 1, "C–H": 4, "C–C": 1}, "made": {"Si–C": 1, "C–H": 6}}, "lasting_change_in_the_film_eV": -2.45}}}, "doubts": ["Some of these results are doubtful; see the notes after them."], "notes_on_the_results": {"doubts": ["At the highest top in cell 1, in r²SCAN, r²SCAN+rVV10, PBEsol, HSE06 and DD-PBE0, much of the spin lies in the film, away from the guest.", "At the highest top in cell 1, the state in r²SCAN, r²SCAN+rVV10, PBEsol, HSE06 and DD-PBE0 has opposite spins on different atoms, but the structure was found without spin.", "The highest top in cell 1 is the highest point of a pull or a band, as no saddle converged, so it's rough.", "In cell 1 the single points put the barrier far from the search's own, so an electronic state probably differs.", "In cell 1 the guest leaves the film damaged, so a lower way probably exists, which may be a collective one.", "The highest top in cell 2 is the highest point of a pull or a band, as no saddle converged, so it's rough.", "At the highest top in cell 3, in r²SCAN, r²SCAN+rVV10 and PBEsol, a hole lies in the film, or in a new bond between its anions.", "The highest top in cell 3 is the highest point of a pull or a band, as no saddle converged, so it's rough.", "At the highest top in cell 4, in r²SCAN, r²SCAN+rVV10, PBEsol, HSE06 and DD-PBE0, much of the spin lies in the film, away from the guest.", "At the highest top in cell 4, the state in r²SCAN, r²SCAN+rVV10, PBEsol, HSE06 and DD-PBE0 has opposite spins on different atoms, but the structure was found without spin.", "The highest top in cell 4 is the highest point of a pull or a band, as no saddle converged, so it's rough.", "In cell 4 the single points put the barrier far from the search's own, so an electronic state probably differs."]}, "run_times": ["further relaxations at one charge, in r²SCAN at the searches' cutoff, in our DFT code, 4 runs (145 atoms): 147 to 181 s each on one H100.", "a stretch of the search for hops, in r²SCAN at the searches' cutoff, in our DFT code, 8 runs (145 atoms): 396 to 2,296 s each on one H100.", "searches for saddles and their ends with a learned potential, and not DFT, 8 runs (145 atoms): 987 to 1,204 s each on one shared H100.", "single points in r²SCAN, with the search for lower states, in our DFT code, 16 runs (144 to 145 atoms): 56 to 2,082 s each on 8 vCPUs (AMD EPYC 9755).", "single points in r²SCAN, then r²SCAN+rVV10, then PBEsol, with the search for lower states, in our DFT code, 10 runs (145 atoms): 232 to 834 s each on 8 vCPUs (AMD EPYC 9755).", "single points in HSE06, then DD-PBE0, with the search for lower states, in our DFT code, 10 runs (145 atoms): 33 to 83 s each on one H100.", "relaxations of the film with the guest taken out, in r²SCAN at the searches' cutoff, in our DFT code, 4 runs (144 atoms): 590 to 809 s each on 4 vCPUs (AMD EPYC 9755)."]}